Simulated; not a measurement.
{"formula": "Na2PbPuF8", "space_group": "Pmmm", "property": "band gap", "method": {"name": "HSE06, without phonons or spin–orbit coupling", "program": "dft", "known_error": "We have no test on such magnets, and in our tests on four magnetic dioxides of actinides HSE06 missed the measured gap by 0.3 eV on average."}, "notes": ["The least direct gap is taken within one spin.", "Spin–orbit coupling, which is left out, splits a partly filled f shell, and may change this gap markedly.", "Coordinates of k are in the reciprocal axes of the conventional cell.", "The remaining notes are on the crystal's structure and ground state.", "A partly filled 5f shell has several states in r²SCAN, and a calculation can end in one that is up to 0.1 eV per atom above the lowest, with another gap and another ranking of the magnetic orders.", "r²SCAN puts the filled 5f levels of plutonium too high and the empty ones too low, so the real gap may be much wider than r²SCAN's, as it was by 1.5 to 2 eV in our tests of three dioxides.", "r²SCAN can choose the wrong magnetic order, or give one to a crystal that really has none."], "caution": "The crystal's structure or ground state is in some doubt; see the notes after the results.", "structure": {"cell": {"a": 3.944, "b": 5.637, "c": 7.957}, "sites": [["Na", "2q", 0, 0, 0.2336], ["Pb", "1f", 0.5, 0.5, 0], ["Pu", "1h", 0.5, 0.5, 0.5], ["F", "2m", 0, 0.2424, 0], ["F", "2n", 0, 0.2803, 0.5], ["F", "4v", 0.5, 0.2555, 0.283]], "relaxed_in": "r²SCAN", "starting_structure": "a calculated one from the Alexandria database"}, "values": {"band_gap_eV": 2.11, "gap_type": "indirect, but nearly direct", "valence_top_at": "zone-boundary point k = (0.5, 0.5, 0.5)", "conduction_bottom_at": "zone-boundary point k = (0.5, 0, 0.5)", "least_direct_gap_eV": 2.13, "least_direct_gap_at": "zone-boundary point k = (0.5, 0.5, 0.5)", "band_gap_with_spin_orbit_eV": null}, "ground_state": {"method": "r²SCAN", "program": "dft", "energy_above_hull_meV_per_atom": 30, "band_gap_eV": 0.93, "band_gap_with_spin_orbit_eV": 1.03, "magnetic_order": "ferromagnetic", "kind_of_order_is_decided_in_this_method": false}, "notes_on_the_results": {"notes": ["Both edges belong to the majority spin.", "HSE06 with spin–orbit coupling isn't set up here for magnets. The change that the coupling makes in r²SCAN would leave a gap of 2.21 eV, but what it does to this partly filled shell there needn't hold in HSE06.", "The remaining notes are on the crystal's structure and ground state.", "The ground state's moments on plutonium are the spins alone, without the orbital moments that spin–orbit coupling brings. The real moments on plutonium, and their order, may be quite different, or they may vanish.", "The magnetic order is undecided, since the lowest states are too close to rank with confidence.", "A run with spin–orbit coupling can settle in several states, so it was started both afresh and from the saved density of a run without the coupling. The start from the density gives the values with the coupling, since it ended 58 meV per Pu atom below the fresh start, which had a gap of 1.00 eV. These starts can't rule out a still lower state. Each run that read the density was on the DFT code, and its time includes a repeat of the run that saved it."]}, "run_times": {"this_property": ["HSE06 single point with band energies, 2 runs (12 atoms, 54 k-points, bands at 6 k-points, spin-polarised): 3.3 to 4.5 min each on 16 vCPUs (Intel Xeon).", "PBEsol+U single point, 2 runs (12 atoms, 18 k-points, spin-polarised): 26 to 32 s each on 4 vCPUs (Intel Xeon).", "PBEsol+U search for the lowest filling of the orbitals (12 atoms, 18 k-points, spin-polarised, light settings): 3.1 min on 4 vCPUs (Intel Xeon).", "Together these used 2.4 vCPU-hours."]}}